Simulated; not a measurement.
{"formula": "MgAl2Te2Se2", "space_group": "C2", "property": "Seebeck coefficient against doping and temperature", "of": {"carriers": "electrons"}, "method": {"name": "Boltzmann equation at a constant relaxation time, on r²SCAN's bands with spin–orbit coupling and without rVV10", "program": "The DFT code and BoltzTraP2 26.3.1", "known_error": "In our only tests with gaps over 1 eV in r²SCAN, on three oxides and TiCoSb, whose gaps reach 2.2 eV, it fell short of all 14 measured coefficients, typically by a third."}, "notes": ["BoltzTraP2 interpolated the bands from 402 k-points that symmetry leaves distinct, and misses further points near the edges by about 1 meV.", "Each mass is that of one parabolic band with as many electrons and the same conductivity or Seebeck coefficient.", "The values without an axis are for grains of all orientations side by side. In so low a symmetry the axes are the conductivity's principal ones, which are found anew at each doping and temperature.", "While one sign of carrier conducts, the coefficient depends on how the relaxation time changes with energy, and not on its length. The second set of values has scattering in proportion to the density of states, which in doped crystals missed measurements by more, nearly always falling short, and sometimes had the wrong sign.", "Doping only moves the Fermi level in the static crystal's bands, which is crude at 10²¹ per cm³. Phonon drag and polarons are left out, and whether the crystal can be so doped or so heated isn't calculated.", "The remaining notes are on the crystal's structure and ground state.", "The gap in r²SCAN+rVV10 is typically 20 to 30% too narrow, by our tests.", "With spin–orbit coupling a gap in r²SCAN+rVV10 is usually too narrow, so it needn't be nearer the real one than the gap without."], "caution": "Some of these results are doubtful; see the notes after them.", "structure": {"cell": {"a": 8.35, "b": 11.125, "c": 5.927, "beta": 133.2}, "sites": [["Mg", "2a", 0, 0, 0], ["Al", "2a", 0, 0.4936, 0], ["Al", "2b", 0, 0.7287, 0.5], ["Te", "4c", 0.2256, 0.3515, 0.4817], ["Se", "4c", 0.2258, 0.6212, 0.984]], "relaxed_in": "r²SCAN+rVV10", "starting_structure": "a calculated one from the Open Quantum Materials Database"}, "values": {"net_doping_per_cm3": [1e+18, 1e+19, 1e+20, 1e+21], "seebeck_coefficient_microvolt_per_K": {"300 K": [-361, -175, -53, null], "600 K": [-456, -263, -110, null], "900 K": [-527, -332, -170, null]}, "seebeck_coefficient_with_scattering_by_density_of_states_microvolt_per_K": {"300 K": [-310, -132, -27, null], "600 K": [-399, -207, -52, null], "900 K": [-450, -255, -81, null]}, "seebeck_coefficient_by_axis_microvolt_per_K": {"best conducting": {"300 K": [-362, -176, -53, null], "600 K": [-456, -263, -108, null], "900 K": [-524, -329, -165, null]}, "second": {"300 K": [-361, -176, -54, null], "600 K": [-458, -265, -114, null], "900 K": [-530, -336, -174, null]}, "third": {"300 K": [-360, -174, -52, null], "600 K": [-454, -261, -110, null], "900 K": [-527, -333, -174, null]}}, "conductivity_over_relaxation_time_1e18_per_ohm_m_s": {"300 K": [0.079, 0.77, 6.9, null], "600 K": [0.074, 0.74, 6.8, null], "900 K": [0.07, 0.69, 6.5, null]}, "conductivity_over_relaxation_time_by_axis_1e18_per_ohm_m_s": {"best conducting": {"300 K": [0.11, 1.0, 9.4, null], "600 K": [0.1, 0.99, 9.1, null], "900 K": [0.094, 0.93, 8.6, null]}, "second": {"300 K": [0.07, 0.69, 6.3, null], "600 K": [0.067, 0.66, 6.2, null], "900 K": [0.064, 0.63, 6.0, null]}, "third": {"300 K": [0.06, 0.58, 5.1, null], "600 K": [0.056, 0.55, 5.0, null], "900 K": [0.052, 0.52, 4.8, null]}}, "fermi_level_above_the_conduction_band_bottom_eV": {"300 K": [-0.04, 0.03, 0.2, null], "600 K": [-0.14, -0.01, 0.19, null], "900 K": [-0.27, -0.08, 0.15, null]}, "conductivity_mass_in_electron_masses": {"300 K": [0.36, 0.36, 0.41, null], "600 K": [0.38, 0.38, 0.42, null], "900 K": [0.4, 0.41, 0.44, null]}, "seebeck_mass_in_electron_masses": {"300 K": [0.36, 0.36, 0.38, null], "600 K": [0.37, 0.38, 0.44, null], "900 K": [0.43, 0.44, 0.53, null]}, "highest_power_factor_over_relaxation_time_1e10_W_per_m_K2_s": {"300 K": 5.7, "600 K": 22, "900 K": 44}, "doping_at_that_power_factor_per_cm3": {"300 K": 7e+20, "600 K": 8e+20, "900 K": 9e+20}, "seebeck_coefficient_at_that_power_factor_microvolt_per_K": {"300 K": -39, "600 K": -73, "900 K": -99}, "with_a_coefficient_of_at_least_100_microvolt_per_K": {"highest_power_factor_over_relaxation_time_1e10_W_per_m_K2_s": {"300 K": 2.5, "600 K": 8.8, "900 K": 43}, "doping_at_that_power_factor_per_cm3": {"300 K": 2e+19, "600 K": 1e+20, "900 K": 8e+20}, "seebeck_coefficient_at_that_power_factor_microvolt_per_K": {"300 K": -131, "600 K": -101, "900 K": -101}}, "gap_of_these_bands_eV": 2.34}, "ground_state": {"method": "r²SCAN+rVV10", "program": "dft", "energy_above_hull_meV_per_atom": 14, "magnetic_order": "none"}, "notes_on_the_results": {"notes": ["The bands have a gap of 2.34 eV, against a gap of 2.46 eV without spin–orbit coupling.", "Within 0.3 eV of their bottom, the conduction bands have minima at Γ (one valley).", "A null Seebeck coefficient at one doping is where the Fermi level would lie over 0.5 eV beyond the gap, which wasn't calculated.", "The highest power factor is sought among the dopings of 10¹⁷ to 10²¹ per cm³ that give the coefficient the carriers' own sign, and leave the Fermi level within 0.5 eV of the gap. At 300, 600 and 900 K it is still rising at one of those limits. At 300, 600 and 900 K its coefficient is under 100 μV/K in size, so the carriers' own conduction of heat would leave a poor thermoelectric."]}, "run_times": {"this_property": ["r²SCAN single point, 2 runs (7 atoms): 9 s (48 k-points) and 16 s (200 k-points) on 4 vCPUs (AMD EPYC).", "r²SCAN single point with band energies, 2 runs (7 atoms, 48 k-points): 14 s (bands at 25 k-points) and 22 s (bands at 110 k-points) on 4 vCPUs (AMD EPYC).", "r²SCAN+SOC single point with band energies, 3 runs (7 atoms, 48 k-points): from 25 s (bands at 65 k-points) to 34 s (bands at 178 k-points) on 16 vCPUs, summing to 89 s.", "BoltzTraP2, band interpolation and Boltzmann transport (7 atoms, 16 bands, 402 irreducible k-points): 7 s on 4 vCPUs (AMD EPYC).", "BoltzTraP2, band interpolation and search for valleys (7 atoms, 16 bands, 402 irreducible k-points): 4 s on 4 vCPUs (AMD EPYC).", "Together these used 29 vCPU-minutes."]}}